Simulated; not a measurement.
{"material": "amorphous Zr₀.₇Nb₀.₃O₂.₁₅ on 4H-SiC", "family": "amorphous insulators on GaN and silicon carbide", "design": {"channel": "4H-SiC", "host": "Zr", "guest": "Nb", "share": 0.3, "nitrogen": 0}, "what": "one periodic stack of amorphous Zr₀.₇Nb₀.₃O₂.₁₅ and 4H-SiC(0001), with two interfaces", "formula": "Nb8Zr19C120H24O70Si120", "method": "Quenched from the melt with the learned potential PET-MAD, and partly relaxed in r²SCAN with the channel's inner planes held. The barriers use this stack's line-up, HSE06 edges for the channel, and dielectric-dependent PBE0 edges for the vibrating glass. The channel is two mirrored halves, whose backs are capped with hydrogen and face each other across a gap.", "check_against_measurements": {"summary": "Barriers for holes were compared with 18 photoemission values from three groups, mostly of simple oxides on GaN. A change of insulator within one group's values was 0.63 eV off, against 1.03 eV for predicting no change, but among the metal oxides alone it was hardly better than predicting no change. Barriers for electrons failed the same check (1.6 eV off, no better than no change), and oxynitrides, the interface's own dipole and the other properties are unchecked.", "properties": {"barrier for holes": {"bar": "missed, with an error in a change of 0.63 eV, where 0.5 was allowed and predicting no change gives 1.03", "least_change_taken_as_resolved": "0.65 eV"}}, "failed": {"barrier for electrons": "an error in a change of 1.63 eV, against a bar of 0.50 and 1.60 for predicting no change"}}, "known_limit": "Against 12 measured cases on GaN and SiC, ten of this method's conduction edges were within about 0.8 eV, as often high as low. MgO's was about 3 eV too low, and that of an oxide of Al and Ti 1.5 eV too high. So a change in the barrier for electrons between insulators was no better than predicting none.", "caveats": ["By our own rule, a cell is partly crystallised if its cations' strongest Bragg peak is over half a perfect crystal's. Glassy ones have 0.15 to 0.4 of it, and some lie between.", "The hybrid's gaps of these glasses can miss those of real films by about 2 eV either way. Silica's is 9.9 eV against a measured 8.9 (Afanas'ev and Stesmans, 2000), and MgO's barriers on GaN are 2.3 eV for holes and 0.1 for electrons, against a measured 1.2 and 2.8 (Supardan and colleagues, 2019)."], "quench_ps": 13.8, "partly_crystallised": false, "strongest_bragg_peak_of_the_cations": 0.386, "barriers_ev": {"electrons": -0.14, "holes": 2.057}, "r2scan_gap_at_one_k_point_ev": 2.406, "largest_force_left_ev_angstrom": 0.087, "structure_from_learned_potential": {"lattice_angstrom": [[9.228, 5.328, 0.0], [-9.228, 5.328, 0.0], [0.0, 0.0, 43.776]], "sites_fractional": [["Si", 0.9977, 0.5029, 0.6266], ["Si", 0.1632, 0.8367, 0.6273], ["Si", 0.9981, 0.0031, 0.6261], ["Si", 0.1595, 0.3339, 0.6275], ["Si", 0.3318, 0.6668, 0.627], ["Si", 0.3323, 0.1684, 0.6247], ["Si", 0.4989, 0.503, 0.6269], ["Si", 0.6635, 0.8326, 0.6261], ["Si", 0.4967, 0.0027, 0.6263], ["Si", 0.6659, 0.3373, 0.6253], ["Si", 0.8316, 0.6681, 0.626], ["Si", 0.8272, 0.1676, 0.6249], ["C", 0.1658, 0.6699, 0.6129], ["C", 0.33, 0.0, 0.6115], ["C", 0.1647, 0.1697, 0.6122], ["C", 0.3297, 0.4991, 0.6126], ["C", 0.4976, 0.835, 0.6126], ["C", 0.4986, 0.3366, 0.6118], ["C", 0.6647, 0.6674, 0.6116], ["C", 0.8306, 0.0003, 0.612], ["C", 0.6622, 0.1681, 0.6111], ["C", 0.8326, 0.502, 0.6115], ["C", 0.9981, 0.8363, 0.6119], ["C", 0.9962, 0.3353, 0.6118], ["Si", 0.1667, 0.6674, 0.5691], ["Si", 0.3326, 0.9995, 0.5685], ["Si", 0.1663, 0.1674, 0.5687], ["Si", 0.3325, 0.4995, 0.5691], ["Si", 0.4993, 0.8335, 0.5689], ["Si", 0.4998, 0.3342, 0.5685], ["Si", 0.6663, 0.6667, 0.5686], ["Si", 0.8328, 0.9996, 0.5686], ["Si", 0.6658, 0.1669, 0.5683], ["Si", 0.8334, 0.5002, 0.5685], ["Si", 0.9998, 0.834, 0.5687], ["Si", 0.9996, 0.3341, 0.5687], ["C", 0.1667, 0.5, 0.5542], ["C", 0.3333, 0.8333, 0.5542], ["C", 0.1667, 1.0, 0.5542], ["C", 0.3333, 0.3333, 0.5542], ["C", 0.5, 0.6667, 0.5542], ["C", 0.5, 0.1667, 0.5542], ["C", 0.6667, 0.5, 0.5542], ["C", 0.8333, 0.8333, 0.5542], ["C", 0.6667, 1.0, 0.5542], ["C", 0.8333, 0.3333, 0.5542], ["C", 0.0, 0.6667, 0.5542], ["C", 0.0, 0.1667, 0.5542], ["Si", 0.1667, 0.5, 0.511], ["Si", 0.3333, 0.8333, 0.511], ["Si", 0.1667, 1.0, 0.511], ["Si", 0.3333, 0.3333, 0.511], ["Si", 0.5, 0.6667, 0.511], ["Si", 0.5, 0.1667, 0.511], ["Si", 0.6667, 0.5, 0.511], ["Si", 0.8333, 0.8333, 0.511], ["Si", 0.6667, 1.0, 0.511], ["Si", 0.8333, 0.3333, 0.511], ["Si", 0.0, 0.6667, 0.511], ["Si", 0.0, 0.1667, 0.511], ["C", 0.1667, 0.6667, 0.4966], ["C", 0.3333, 0.0, 0.4966], ["C", 0.1667, 0.1667, 0.4966], ["C", 0.3333, 0.5, 0.4966], ["C", 0.5, 0.8333, 0.4966], ["C", 0.5, 0.3333, 0.4966], ["C", 0.6667, 0.6667, 0.4966], ["C", 0.8333, 0.0, 0.4966], ["C", 0.6667, 0.1667, 0.4966], ["C", 0.8333, 0.5, 0.4966], ["C", 0.0, 0.8333, 0.4966], ["C", 0.0, 0.3333, 0.4966], ["Si", 0.1667, 0.6667, 0.4534], ["Si", 0.3333, 0.0, 0.4534], ["Si", 0.1667, 0.1667, 0.4534], ["Si", 0.3333, 0.5, 0.4534], ["Si", 0.5, 0.8333, 0.4534], ["Si", 0.5, 0.3333, 0.4534], ["Si", 0.6667, 0.6667, 0.4534], ["Si", 0.8333, 0.0, 0.4534], ["Si", 0.6667, 0.1667, 0.4534], ["Si", 0.8333, 0.5, 0.4534], ["Si", 0.0, 0.8333, 0.4534], ["Si", 0.0, 0.3333, 0.4534], ["C", 1.0, 0.5, 0.4392], ["C", 0.1667, 0.8333, 0.4392], ["C", 0.0, 0.0, 0.4392], ["C", 0.1667, 0.3333, 0.4392], ["C", 0.3333, 0.6667, 0.4392], ["C", 0.3333, 0.1667, 0.4392], ["C", 0.5, 0.5, 0.4392], ["C", 0.6667, 0.8333, 0.4392], ["C", 0.5, 1.0, 0.4392], ["C", 0.6667, 0.3333, 0.4392], ["C", 0.8333, 0.6667, 0.4392], ["C", 0.8333, 0.1667, 0.4392], ["Si", 1.0, 0.5, 0.3959], ["Si", 0.1667, 0.8333, 0.3959], ["Si", 0.0, 0.0, 0.3959], ["Si", 0.1667, 0.3333, 0.3959], ["Si", 0.3333, 0.6667, 0.3959], ["Si", 0.3333, 0.1667, 0.3959], ["Si", 0.5, 0.5, 0.3959], ["Si", 0.6667, 0.8333, 0.3959], ["Si", 0.5, 1.0, 0.3959], ["Si", 0.6667, 0.3333, 0.3959], ["Si", 0.8333, 0.6667, 0.3959], ["Si", 0.8333, 0.1667, 0.3959], ["C", 0.1667, 0.6667, 0.3815], ["C", 0.3333, 0.0, 0.3815], ["C", 0.1667, 0.1667, 0.3815], ["C", 0.3333, 0.5, 0.3815], ["C", 0.5, 0.8333, 0.3815], ["C", 0.5, 0.3333, 0.3815], ["C", 0.6667, 0.6667, 0.3815], ["C", 0.8333, 0.0, 0.3815], ["C", 0.6667, 0.1667, 0.3815], ["C", 0.8333, 0.5, 0.3815], ["C", 0.0, 0.8333, 0.3815], ["C", 0.0, 0.3333, 0.3815], ["H", 0.1667, 0.6667, 0.3571], ["H", 0.3333, 0.0, 0.3571], ["H", 0.1667, 0.1667, 0.3571], ["H", 0.3333, 0.5, 0.3571], ["H", 0.5, 0.8333, 0.3571], ["H", 0.5, 0.3333, 0.3571], ["H", 0.6667, 0.6667, 0.3571], ["H", 0.8333, 0.0, 0.3571], ["H", 0.6667, 0.1667, 0.3571], ["H", 0.8333, 0.5, 0.3571], ["H", 0.0, 0.8333, 0.3571], ["H", 0.0, 0.3333, 0.3571], ["Si", 0.0069, 0.5039, 0.002], ["Si", 0.1709, 0.8324, 0.9991], ["Si", 0.0038, 0.0038, 0.9993], ["Si", 0.1706, 0.3368, 0.9993], ["Si", 0.3381, 0.6676, 0.9999], ["Si", 0.3338, 0.1678, 0.9999], ["Si", 0.5035, 0.5031, 0.9994], ["Si", 0.6727, 0.8353, 0.9993], ["Si", 0.5065, 0.0009, 0.9994], ["Si", 0.6655, 0.3328, 0.0002], ["Si", 0.8361, 0.6686, 0.0008], ["Si", 0.8396, 0.1765, 0.9995], ["C", 0.1727, 0.67, 0.0151], ["C", 0.3369, 0.0012, 0.0131], ["C", 0.1689, 0.1693, 0.0143], ["C", 0.3368, 0.5012, 0.0141], ["C", 0.5047, 0.8339, 0.0142], ["C", 0.5003, 0.3351, 0.0143], ["C", 0.6695, 0.6683, 0.0145], ["C", 0.8368, 0.005, 0.0131], ["C", 0.67, 0.169, 0.0143], ["C", 0.8354, 0.5005, 0.014], ["C", 0.0044, 0.8358, 0.0135], ["C", 0.0056, 0.3367, 0.0151], ["Si", 0.1681, 0.6676, 0.0577], ["Si", 0.3339, 0.0001, 0.0569], ["Si", 0.167, 0.1673, 0.0573], ["Si", 0.3338, 0.5, 0.0573], ["Si", 0.5009, 0.8333, 0.0572], ["Si", 0.4997, 0.3337, 0.0574], ["Si", 0.6667, 0.6669, 0.0575], ["Si", 0.8337, 0.0011, 0.0569], ["Si", 0.6672, 0.1669, 0.0573], ["Si", 0.8333, 0.4998, 0.0574], ["Si", 0.0011, 0.834, 0.0571], ["Si", 0.0011, 0.3335, 0.0578], ["C", 0.1667, 0.5, 0.0718], ["C", 0.3333, 0.8333, 0.0718], ["C", 0.1667, 1.0, 0.0718], ["C", 0.3333, 0.3333, 0.0718], ["C", 0.5, 0.6667, 0.0718], ["C", 0.5, 0.1667, 0.0718], ["C", 0.6667, 0.5, 0.0718], ["C", 0.8333, 0.8333, 0.0718], ["C", 0.6667, 1.0, 0.0718], ["C", 0.8333, 0.3333, 0.0718], ["C", 0.0, 0.6667, 0.0718], ["C", 0.0, 0.1667, 0.0718], ["Si", 0.1667, 0.5, 0.115], ["Si", 0.3333, 0.8333, 0.115], ["Si", 0.1667, 1.0, 0.115], ["Si", 0.3333, 0.3333, 0.115], ["Si", 0.5, 0.6667, 0.115], ["Si", 0.5, 0.1667, 0.115], ["Si", 0.6667, 0.5, 0.115], ["Si", 0.8333, 0.8333, 0.115], ["Si", 0.6667, 1.0, 0.115], ["Si", 0.8333, 0.3333, 0.115], ["Si", 0.0, 0.6667, 0.115], ["Si", 0.0, 0.1667, 0.115], ["C", 0.1667, 0.6667, 0.1294], ["C", 0.3333, 0.0, 0.1294], ["C", 0.1667, 0.1667, 0.1294], ["C", 0.3333, 0.5, 0.1294], ["C", 0.5, 0.8333, 0.1294], ["C", 0.5, 0.3333, 0.1294], ["C", 0.6667, 0.6667, 0.1294], ["C", 0.8333, 0.0, 0.1294], ["C", 0.6667, 0.1667, 0.1294], ["C", 0.8333, 0.5, 0.1294], ["C", 0.0, 0.8333, 0.1294], ["C", 0.0, 0.3333, 0.1294], ["Si", 0.1667, 0.6667, 0.1726], ["Si", 0.3333, 0.0, 0.1726], ["Si", 0.1667, 0.1667, 0.1726], ["Si", 0.3333, 0.5, 0.1726], ["Si", 0.5, 0.8333, 0.1726], ["Si", 0.5, 0.3333, 0.1726], ["Si", 0.6667, 0.6667, 0.1726], ["Si", 0.8333, 0.0, 0.1726], ["Si", 0.6667, 0.1667, 0.1726], ["Si", 0.8333, 0.5, 0.1726], ["Si", 0.0, 0.8333, 0.1726], ["Si", 0.0, 0.3333, 0.1726], ["C", 1.0, 0.5, 0.1868], ["C", 0.1667, 0.8333, 0.1868], ["C", 0.0, 0.0, 0.1868], ["C", 0.1667, 0.3333, 0.1868], ["C", 0.3333, 0.6667, 0.1868], ["C", 0.3333, 0.1667, 0.1868], ["C", 0.5, 0.5, 0.1868], ["C", 0.6667, 0.8333, 0.1868], ["C", 0.5, 1.0, 0.1868], ["C", 0.6667, 0.3333, 0.1868], ["C", 0.8333, 0.6667, 0.1868], ["C", 0.8333, 0.1667, 0.1868], ["Si", 1.0, 0.5, 0.2301], ["Si", 0.1667, 0.8333, 0.2301], ["Si", 0.0, 0.0, 0.2301], ["Si", 0.1667, 0.3333, 0.2301], ["Si", 0.3333, 0.6667, 0.2301], ["Si", 0.3333, 0.1667, 0.2301], ["Si", 0.5, 0.5, 0.2301], ["Si", 0.6667, 0.8333, 0.2301], ["Si", 0.5, 1.0, 0.2301], ["Si", 0.6667, 0.3333, 0.2301], ["Si", 0.8333, 0.6667, 0.2301], ["Si", 0.8333, 0.1667, 0.2301], ["C", 0.1667, 0.6667, 0.2445], ["C", 0.3333, 0.0, 0.2445], ["C", 0.1667, 0.1667, 0.2445], ["C", 0.3333, 0.5, 0.2445], ["C", 0.5, 0.8333, 0.2445], ["C", 0.5, 0.3333, 0.2445], ["C", 0.6667, 0.6667, 0.2445], ["C", 0.8333, 0.0, 0.2445], ["C", 0.6667, 0.1667, 0.2445], ["C", 0.8333, 0.5, 0.2445], ["C", 0.0, 0.8333, 0.2445], ["C", 0.0, 0.3333, 0.2445], ["H", 0.1667, 0.6667, 0.2689], ["H", 0.3333, 0.0, 0.2689], ["H", 0.1667, 0.1667, 0.2689], ["H", 0.3333, 0.5, 0.2689], ["H", 0.5, 0.8333, 0.2689], ["H", 0.5, 0.3333, 0.2689], ["H", 0.6667, 0.6667, 0.2689], ["H", 0.8333, 0.0, 0.2689], ["H", 0.6667, 0.1667, 0.2689], ["H", 0.8333, 0.5, 0.2689], ["H", 0.0, 0.8333, 0.2689], ["H", 0.0, 0.3333, 0.2689], ["Zr", 0.7555, 0.0404, 0.8047], ["O", 0.9209, 0.0966, 0.8378], ["O", 0.4165, 0.1199, 0.8095], ["O", 0.1249, 0.6438, 0.7162], ["O", 0.8386, 0.6643, 0.6628], ["O", 0.8044, 0.0023, 0.7244], ["O", 0.8119, 0.4863, 0.7254], ["O", 0.6537, 0.4791, 0.9135], ["O", 0.493, 0.8081, 0.7157], ["O", 0.1975, 0.5091, 0.8292], ["Zr", 0.898, 0.9008, 0.748], ["Zr", 0.5289, 0.1817, 0.6898], ["O", 0.1222, 0.9635, 0.8309], ["O", 0.0071, 0.8436, 0.7171], ["O", 0.8435, 0.7484, 0.8978], ["Zr", 0.0359, 0.5477, 0.8204], ["O", 0.484, 0.1534, 0.909], ["Zr", 0.169, 0.0173, 0.6926], ["O", 0.0091, 0.0222, 0.6643], ["O", 0.8788, 0.367, 0.8482], ["O", 0.0028, 0.2324, 0.9083], ["O", 0.8567, 0.2134, 0.9626], ["O", 0.6804, 0.83, 0.9617], ["Zr", 0.1736, 0.5166, 0.6946], ["O", 0.1724, 0.3413, 0.9614], ["Zr", 0.6168, 0.2411, 0.8228], ["O", 0.9671, 0.5553, 0.9136], ["O", 0.9788, 0.4569, 0.7803], ["O", 0.2323, 0.286, 0.7793], ["O", 0.1088, 0.1428, 0.7182], ["O", 0.6435, 0.3209, 0.9632], ["Zr", 0.8065, 0.4769, 0.8784], ["O", 0.0126, 0.0148, 0.9622], ["Zr", 0.3544, 0.5212, 0.9269], ["O", 0.62, 0.365, 0.8557], ["Nb", 0.637, 0.5428, 0.7827], ["O", 0.1726, 0.8152, 0.9616], ["O", 0.7203, 0.1801, 0.7821], ["O", 0.3769, 0.5256, 0.8779], ["O", 0.6599, 0.337, 0.6628], ["O", 0.1527, 0.8477, 0.665], ["Zr", 0.9405, 0.1499, 0.6941], ["O", 0.3624, 0.7733, 0.9112], ["O", 0.7928, 0.7317, 0.7772], ["O", 0.3994, 0.9414, 0.758], ["O", 0.5138, 0.5419, 0.8135], ["Nb", 0.567, 0.9568, 0.743], ["O", 0.1591, 0.8145, 0.8966], ["Zr", 0.9521, 0.6423, 0.697], ["O", 0.3282, 0.1706, 0.9621], ["O", 0.6884, 0.7083, 0.7191], ["O", 0.7978, 0.2965, 0.9042], ["O", 0.9867, 0.332, 0.7186], ["Zr", 0.0384, 0.8577, 0.8708], ["Nb", 0.1726, 0.7002, 0.9274], ["Zr", 0.5587, 0.8861, 0.93], ["O", 0.6185, 0.8809, 0.7772], ["O", 0.6476, 0.1534, 0.7234], ["O", 0.9245, 0.0609, 0.7798], ["O", 0.1347, 0.3303, 0.665], ["O", 0.5072, 0.5085, 0.9614], ["Nb", 0.7161, 0.6693, 0.9297], ["O", 0.3357, 0.1608, 0.6623], ["O", 0.3415, 0.6641, 0.9624], ["O", 0.0225, 0.5119, 0.965], ["O", 0.5195, 0.437, 0.7511], ["Nb", 0.544, 0.6729, 0.6938], ["O", 0.2361, 0.2663, 0.8416], ["Nb", 0.9583, 0.3653, 0.9316], ["Nb", 0.4964, 0.2874, 0.9325], ["O", 0.8174, 0.1596, 0.6619], ["Zr", 0.3056, 0.3092, 0.7383], ["O", 0.5083, 0.519, 0.6645], ["O", 0.333, 0.6542, 0.6645], ["O", 0.3382, 0.3233, 0.9166], ["O", 0.7112, 0.4266, 0.7942], ["Nb", 0.3369, 0.4623, 0.8395], ["Zr", 0.8436, 0.3467, 0.7479], ["O", 0.0061, 0.5162, 0.6644], ["O", 0.3595, 0.1559, 0.7187], ["Zr", 0.1003, 0.1203, 0.8086], ["O", 0.663, 0.0877, 0.8408], ["O", 0.5593, 0.6918, 0.9158], ["O", 0.7044, 0.9984, 0.899], ["O", 0.3377, 0.4943, 0.7162], ["O", 0.1809, 0.7493, 0.8085], ["O", 0.6529, 0.8173, 0.6636], ["O", 0.4938, 0.0175, 0.6639], ["Zr", 0.8355, 0.162, 0.8737], ["Zr", 0.2556, 0.9388, 0.7911], ["O", 0.1611, 0.5059, 0.917], ["O", 0.8293, 0.6713, 0.9634], ["O", 0.1097, 0.9811, 0.772], ["O", 0.9403, 0.6416, 0.8498], ["O", 0.522, 0.9957, 0.9626], ["Zr", 0.1319, 0.1554, 0.9298], ["O", 0.0811, 0.0301, 0.8948]]}, "structure_after_r2scan": {"lattice_angstrom": [[9.228, 5.328, 0.0], [-9.228, 5.328, 0.0], [0.0, 0.0, 43.776]], "sites_fractional": [["Si", 0.997, 0.5008, 0.6264], ["Si", 0.1626, 0.8346, 0.6269], ["Si", 0.9977, 0.0012, 0.6259], ["Si", 0.159, 0.3319, 0.6274], ["Si", 0.3311, 0.6648, 0.6269], ["Si", 0.3316, 0.1661, 0.625], ["Si", 0.4983, 0.5009, 0.6266], ["Si", 0.6627, 0.8304, 0.626], ["Si", 0.4965, 0.001, 0.6261], ["Si", 0.6651, 0.3349, 0.6253], ["Si", 0.8311, 0.6662, 0.6259], ["Si", 0.8271, 0.1658, 0.6249], ["C", 0.1654, 0.6681, 0.6129], ["C", 0.3298, 0.9985, 0.6115], ["C", 0.1645, 0.1681, 0.6123], ["C", 0.3293, 0.4975, 0.6126], ["C", 0.497, 0.8333, 0.6127], ["C", 0.4978, 0.3344, 0.6119], ["C", 0.6645, 0.6659, 0.6116], ["C", 0.83, 0.9986, 0.6121], ["C", 0.6624, 0.1666, 0.6112], ["C", 0.8318, 0.5001, 0.6115], ["C", 0.9974, 0.8345, 0.6119], ["C", 0.9958, 0.3336, 0.6118], ["Si", 0.1667, 0.6671, 0.5691], ["Si", 0.3325, 0.9992, 0.5685], ["Si", 0.1664, 0.1672, 0.5688], ["Si", 0.3323, 0.4991, 0.5691], ["Si", 0.4992, 0.8332, 0.5689], ["Si", 0.4996, 0.3338, 0.5686], ["Si", 0.6663, 0.6664, 0.5686], ["Si", 0.8327, 0.9992, 0.5687], ["Si", 0.6658, 0.1667, 0.5684], ["Si", 0.8332, 0.4997, 0.5685], ["Si", 0.9996, 0.8337, 0.5687], ["Si", 0.9994, 0.3338, 0.5687], ["C", 0.1667, 0.5, 0.5542], ["C", 0.3333, 0.8333, 0.5542], ["C", 0.1667, 1.0, 0.5542], ["C", 0.3333, 0.3333, 0.5542], ["C", 0.5, 0.6667, 0.5542], ["C", 0.5, 0.1667, 0.5542], ["C", 0.6667, 0.5, 0.5542], ["C", 0.8333, 0.8333, 0.5542], ["C", 0.6667, 1.0, 0.5542], ["C", 0.8333, 0.3333, 0.5542], ["C", 0.0, 0.6667, 0.5542], ["C", 0.0, 0.1667, 0.5542], ["Si", 0.1667, 0.5, 0.511], ["Si", 0.3333, 0.8333, 0.511], ["Si", 0.1667, 1.0, 0.511], ["Si", 0.3333, 0.3333, 0.511], ["Si", 0.5, 0.6667, 0.511], ["Si", 0.5, 0.1667, 0.511], ["Si", 0.6667, 0.5, 0.511], ["Si", 0.8333, 0.8333, 0.511], ["Si", 0.6667, 1.0, 0.511], ["Si", 0.8333, 0.3333, 0.511], ["Si", 0.0, 0.6667, 0.511], ["Si", 0.0, 0.1667, 0.511], ["C", 0.1667, 0.6667, 0.4966], ["C", 0.3333, 0.0, 0.4966], ["C", 0.1667, 0.1667, 0.4966], ["C", 0.3333, 0.5, 0.4966], ["C", 0.5, 0.8333, 0.4966], ["C", 0.5, 0.3333, 0.4966], ["C", 0.6667, 0.6667, 0.4966], ["C", 0.8333, 0.0, 0.4966], ["C", 0.6667, 0.1667, 0.4966], ["C", 0.8333, 0.5, 0.4966], ["C", 0.0, 0.8333, 0.4966], ["C", 0.0, 0.3333, 0.4966], ["Si", 0.1667, 0.6667, 0.4534], ["Si", 0.3333, 0.0, 0.4534], ["Si", 0.1667, 0.1667, 0.4534], ["Si", 0.3333, 0.5, 0.4534], ["Si", 0.5, 0.8333, 0.4534], ["Si", 0.5, 0.3333, 0.4534], ["Si", 0.6667, 0.6667, 0.4534], ["Si", 0.8333, 0.0, 0.4534], ["Si", 0.6667, 0.1667, 0.4534], ["Si", 0.8333, 0.5, 0.4534], ["Si", 0.0, 0.8333, 0.4534], ["Si", 0.0, 0.3333, 0.4534], ["C", 1.0, 0.5, 0.4392], ["C", 0.1667, 0.8333, 0.4392], ["C", 0.0, 0.0, 0.4392], ["C", 0.1667, 0.3333, 0.4392], ["C", 0.3333, 0.6667, 0.4392], ["C", 0.3333, 0.1667, 0.4392], ["C", 0.5, 0.5, 0.4392], ["C", 0.6667, 0.8333, 0.4392], ["C", 0.5, 1.0, 0.4392], ["C", 0.6667, 0.3333, 0.4392], ["C", 0.8333, 0.6667, 0.4392], ["C", 0.8333, 0.1667, 0.4392], ["Si", 1.0, 0.5, 0.3959], ["Si", 0.1667, 0.8333, 0.3959], ["Si", 0.0, 0.0, 0.3959], ["Si", 0.1667, 0.3333, 0.3959], ["Si", 0.3333, 0.6667, 0.3959], ["Si", 0.3333, 0.1667, 0.3959], ["Si", 0.5, 0.5, 0.3959], ["Si", 0.6667, 0.8333, 0.3959], ["Si", 0.5, 1.0, 0.3959], ["Si", 0.6667, 0.3333, 0.3959], ["Si", 0.8333, 0.6667, 0.3959], ["Si", 0.8333, 0.1667, 0.3959], ["C", 0.1667, 0.6667, 0.3815], ["C", 0.3333, 0.0, 0.3815], ["C", 0.1667, 0.1667, 0.3815], ["C", 0.3333, 0.5, 0.3815], ["C", 0.5, 0.8333, 0.3815], ["C", 0.5, 0.3333, 0.3815], ["C", 0.6667, 0.6667, 0.3815], ["C", 0.8333, 0.0, 0.3815], ["C", 0.6667, 0.1667, 0.3815], ["C", 0.8333, 0.5, 0.3815], ["C", 0.0, 0.8333, 0.3815], ["C", 0.0, 0.3333, 0.3815], ["H", 0.1667, 0.6667, 0.3571], ["H", 0.3333, 0.0, 0.3571], ["H", 0.1667, 0.1667, 0.3571], ["H", 0.3333, 0.5, 0.3571], ["H", 0.5, 0.8333, 0.3571], ["H", 0.5, 0.3333, 0.3571], ["H", 0.6667, 0.6667, 0.3571], ["H", 0.8333, 0.0, 0.3571], ["H", 0.6667, 0.1667, 0.3571], ["H", 0.8333, 0.5, 0.3571], ["H", 0.0, 0.8333, 0.3571], ["H", 0.0, 0.3333, 0.3571], ["Si", 0.0062, 0.5015, 0.0017], ["Si", 0.1698, 0.8297, 0.9992], ["Si", 0.0026, 0.0009, 0.9995], ["Si", 0.1693, 0.3337, 0.9993], ["Si", 0.3367, 0.665, 0.9999], ["Si", 0.3328, 0.1647, 1.0], ["Si", 0.5028, 0.5002, 0.9994], ["Si", 0.6713, 0.8328, 0.9994], ["Si", 0.5054, 0.9984, 0.9994], ["Si", 0.6646, 0.3302, 0.0002], ["Si", 0.835, 0.6663, 0.0007], ["Si", 0.8383, 0.1736, 0.9998], ["C", 0.1715, 0.6674, 0.015], ["C", 0.3361, 0.9987, 0.013], ["C", 0.1681, 0.1668, 0.0142], ["C", 0.336, 0.4988, 0.0138], ["C", 0.5034, 0.8316, 0.014], ["C", 0.4996, 0.3326, 0.0142], ["C", 0.6688, 0.6661, 0.0144], ["C", 0.8358, 0.0026, 0.0131], ["C", 0.6689, 0.1666, 0.0143], ["C", 0.8348, 0.4985, 0.0136], ["C", 0.0034, 0.8333, 0.0134], ["C", 0.0048, 0.3347, 0.015], ["Si", 0.1679, 0.6671, 0.0577], ["Si", 0.3337, 0.9995, 0.0569], ["Si", 0.1669, 0.1669, 0.0573], ["Si", 0.3337, 0.4995, 0.0572], ["Si", 0.5006, 0.8328, 0.0572], ["Si", 0.4995, 0.3332, 0.0574], ["Si", 0.6665, 0.6664, 0.0574], ["Si", 0.8335, 0.0006, 0.0569], ["Si", 0.6669, 0.1664, 0.0574], ["Si", 0.8332, 0.4994, 0.0573], ["Si", 0.0008, 0.8335, 0.0571], ["Si", 0.001, 0.3333, 0.0577], ["C", 0.1667, 0.5, 0.0718], ["C", 0.3333, 0.8333, 0.0718], ["C", 0.1667, 1.0, 0.0718], ["C", 0.3333, 0.3333, 0.0718], ["C", 0.5, 0.6667, 0.0718], ["C", 0.5, 0.1667, 0.0718], ["C", 0.6667, 0.5, 0.0718], ["C", 0.8333, 0.8333, 0.0718], ["C", 0.6667, 1.0, 0.0718], ["C", 0.8333, 0.3333, 0.0718], ["C", 0.0, 0.6667, 0.0718], ["C", 0.0, 0.1667, 0.0718], ["Si", 0.1667, 0.5, 0.115], ["Si", 0.3333, 0.8333, 0.115], ["Si", 0.1667, 1.0, 0.115], ["Si", 0.3333, 0.3333, 0.115], ["Si", 0.5, 0.6667, 0.115], ["Si", 0.5, 0.1667, 0.115], ["Si", 0.6667, 0.5, 0.115], ["Si", 0.8333, 0.8333, 0.115], ["Si", 0.6667, 1.0, 0.115], ["Si", 0.8333, 0.3333, 0.115], ["Si", 0.0, 0.6667, 0.115], ["Si", 0.0, 0.1667, 0.115], ["C", 0.1667, 0.6667, 0.1294], ["C", 0.3333, 0.0, 0.1294], ["C", 0.1667, 0.1667, 0.1294], ["C", 0.3333, 0.5, 0.1294], ["C", 0.5, 0.8333, 0.1294], ["C", 0.5, 0.3333, 0.1294], ["C", 0.6667, 0.6667, 0.1294], ["C", 0.8333, 0.0, 0.1294], ["C", 0.6667, 0.1667, 0.1294], ["C", 0.8333, 0.5, 0.1294], ["C", 0.0, 0.8333, 0.1294], ["C", 0.0, 0.3333, 0.1294], ["Si", 0.1667, 0.6667, 0.1726], ["Si", 0.3333, 0.0, 0.1726], ["Si", 0.1667, 0.1667, 0.1726], ["Si", 0.3333, 0.5, 0.1726], ["Si", 0.5, 0.8333, 0.1726], ["Si", 0.5, 0.3333, 0.1726], ["Si", 0.6667, 0.6667, 0.1726], ["Si", 0.8333, 0.0, 0.1726], ["Si", 0.6667, 0.1667, 0.1726], ["Si", 0.8333, 0.5, 0.1726], ["Si", 0.0, 0.8333, 0.1726], ["Si", 0.0, 0.3333, 0.1726], ["C", 1.0, 0.5, 0.1868], ["C", 0.1667, 0.8333, 0.1868], ["C", 0.0, 0.0, 0.1868], ["C", 0.1667, 0.3333, 0.1868], ["C", 0.3333, 0.6667, 0.1868], ["C", 0.3333, 0.1667, 0.1868], ["C", 0.5, 0.5, 0.1868], ["C", 0.6667, 0.8333, 0.1868], ["C", 0.5, 1.0, 0.1868], ["C", 0.6667, 0.3333, 0.1868], ["C", 0.8333, 0.6667, 0.1868], ["C", 0.8333, 0.1667, 0.1868], ["Si", 1.0, 0.5, 0.2301], ["Si", 0.1667, 0.8333, 0.2301], ["Si", 0.0, 0.0, 0.2301], ["Si", 0.1667, 0.3333, 0.2301], ["Si", 0.3333, 0.6667, 0.2301], ["Si", 0.3333, 0.1667, 0.2301], ["Si", 0.5, 0.5, 0.2301], ["Si", 0.6667, 0.8333, 0.2301], ["Si", 0.5, 1.0, 0.2301], ["Si", 0.6667, 0.3333, 0.2301], ["Si", 0.8333, 0.6667, 0.2301], ["Si", 0.8333, 0.1667, 0.2301], ["C", 0.1667, 0.6667, 0.2445], ["C", 0.3333, 0.0, 0.2445], ["C", 0.1667, 0.1667, 0.2445], ["C", 0.3333, 0.5, 0.2445], ["C", 0.5, 0.8333, 0.2445], ["C", 0.5, 0.3333, 0.2445], ["C", 0.6667, 0.6667, 0.2445], ["C", 0.8333, 0.0, 0.2445], ["C", 0.6667, 0.1667, 0.2445], ["C", 0.8333, 0.5, 0.2445], ["C", 0.0, 0.8333, 0.2445], ["C", 0.0, 0.3333, 0.2445], ["H", 0.1667, 0.6667, 0.2689], ["H", 0.3333, 0.0, 0.2689], ["H", 0.1667, 0.1667, 0.2689], ["H", 0.3333, 0.5, 0.2689], ["H", 0.5, 0.8333, 0.2689], ["H", 0.5, 0.3333, 0.2689], ["H", 0.6667, 0.6667, 0.2689], ["H", 0.8333, 0.0, 0.2689], ["H", 0.6667, 0.1667, 0.2689], ["H", 0.8333, 0.5, 0.2689], ["H", 0.0, 0.8333, 0.2689], ["H", 0.0, 0.3333, 0.2689], ["Zr", 0.7533, 0.0188, 0.8053], ["O", 0.921, 0.0802, 0.8382], ["O", 0.4146, 0.1029, 0.81], ["O", 0.1228, 0.6399, 0.716], ["O", 0.8366, 0.6608, 0.6627], ["O", 0.8042, 0.9966, 0.7243], ["O", 0.8091, 0.4763, 0.7249], ["O", 0.6526, 0.4724, 0.9129], ["O", 0.4928, 0.8051, 0.715], ["O", 0.1963, 0.4878, 0.8275], ["Zr", 0.888, 0.8838, 0.7476], ["Zr", 0.5281, 0.1773, 0.6899], ["O", 0.1188, 0.9465, 0.8307], ["O", 0.0014, 0.8352, 0.7166], ["O", 0.8394, 0.7448, 0.8978], ["Zr", 0.0373, 0.5338, 0.821], ["O", 0.4851, 0.1498, 0.909], ["Zr", 0.1669, 0.0099, 0.6926], ["O", 0.0079, 0.0175, 0.6641], ["O", 0.8795, 0.3527, 0.8484], ["O", 0.003, 0.2231, 0.9085], ["O", 0.855, 0.209, 0.9627], ["O", 0.6762, 0.8254, 0.9617], ["Zr", 0.1719, 0.5123, 0.6945], ["O", 0.1697, 0.3355, 0.9612], ["Zr", 0.6157, 0.2232, 0.8221], ["O", 0.9637, 0.5434, 0.9136], ["O", 0.9734, 0.4465, 0.7809], ["O", 0.2313, 0.2716, 0.7791], ["O", 0.1087, 0.1381, 0.7177], ["O", 0.643, 0.3168, 0.9632], ["Zr", 0.804, 0.461, 0.8785], ["O", 0.0094, 0.0093, 0.9623], ["Zr", 0.3522, 0.5139, 0.9268], ["O", 0.6214, 0.352, 0.854], ["Nb", 0.6339, 0.5252, 0.7816], ["O", 0.1711, 0.8107, 0.9617], ["O", 0.7213, 0.1575, 0.7815], ["O", 0.3735, 0.513, 0.8774], ["O", 0.6585, 0.3327, 0.6629], ["O", 0.1517, 0.8438, 0.6647], ["Zr", 0.9401, 0.1451, 0.6939], ["O", 0.3584, 0.7645, 0.9111], ["O", 0.7927, 0.7115, 0.7766], ["O", 0.4052, 0.9315, 0.7591], ["O", 0.5138, 0.5251, 0.813], ["Nb", 0.5721, 0.9503, 0.7432], ["O", 0.1545, 0.8025, 0.8973], ["Zr", 0.9475, 0.6338, 0.6965], ["O", 0.3262, 0.165, 0.9621], ["O", 0.686, 0.7021, 0.7189], ["O", 0.7976, 0.2841, 0.9042], ["O", 0.9851, 0.3263, 0.7188], ["Zr", 0.0358, 0.8466, 0.8713], ["Nb", 0.1695, 0.6906, 0.9285], ["Zr", 0.5542, 0.8788, 0.9304], ["O", 0.6242, 0.8639, 0.7757], ["O", 0.6467, 0.1465, 0.7235], ["O", 0.9227, 0.0414, 0.7803], ["O", 0.1341, 0.3272, 0.665], ["O", 0.5065, 0.5031, 0.9612], ["Nb", 0.7131, 0.6623, 0.9297], ["O", 0.3342, 0.157, 0.6627], ["O", 0.3388, 0.6599, 0.9621], ["O", 0.0246, 0.509, 0.9645], ["O", 0.5175, 0.4305, 0.7494], ["Nb", 0.5412, 0.6674, 0.6934], ["O", 0.2382, 0.2497, 0.8418], ["Nb", 0.9578, 0.3559, 0.9319], ["Nb", 0.4959, 0.2824, 0.9327], ["O", 0.8185, 0.1575, 0.662], ["Zr", 0.3021, 0.3012, 0.7378], ["O", 0.5075, 0.5153, 0.6643], ["O", 0.3312, 0.6504, 0.6646], ["O", 0.3373, 0.317, 0.9166], ["O", 0.6998, 0.3985, 0.7908], ["Nb", 0.3368, 0.4453, 0.8392], ["Zr", 0.839, 0.3368, 0.7483], ["O", 0.0041, 0.5118, 0.6642], ["O", 0.3568, 0.1476, 0.7191], ["Zr", 0.1005, 0.1045, 0.8087], ["O", 0.6639, 0.0734, 0.8408], ["O", 0.5557, 0.6842, 0.9157], ["O", 0.7023, 0.9875, 0.8992], ["O", 0.3365, 0.4905, 0.7158], ["O", 0.1825, 0.7345, 0.8091], ["O", 0.6509, 0.8127, 0.6636], ["O", 0.4945, 0.0154, 0.6637], ["Zr", 0.8365, 0.1487, 0.874], ["Zr", 0.2534, 0.9227, 0.7912], ["O", 0.1593, 0.4976, 0.9167], ["O", 0.8277, 0.6664, 0.963], ["O", 0.1095, 0.9658, 0.7718], ["O", 0.9392, 0.6269, 0.8507], ["O", 0.5195, 0.9913, 0.9625], ["Zr", 0.1324, 0.1466, 0.9303], ["O", 0.0819, 0.0207, 0.8952]]}, "definitions": "The barrier for holes is the channel's valence edge less the insulator's, and that for electrons is the insulator's conduction edge less the channel's. By our own rule, the glass's valence edge passes over one filled level for every 20 anions, which in oxides usually puts it 0.2 to 0.7 eV under the highest, and with nitrogen can put it further. Its conduction edge passes over up to as many empty levels that are spread over fewer than ten atoms.", "run_times": ["r²SCAN and HSE06 on the channel's crystal (8 atoms): 8 s on 16 vCPUs (Intel Xeon).", "melt, quench and vibrations of the glass with PET-MAD, 6 runs (104 atoms): 1,535 to 2,185 s each on 4 vCPUs (AMD EPYC).", "r²SCAN relaxation of the glass in the DFT code, 6 runs (104 atoms): 171 to 678 s each on 16 vCPUs (AMD EPYC, Intel Xeon).", "levels of the glass in the DFT code, once with HSE06 and twice with dielectric-dependent PBE0, 6 runs (104 atoms): 225 to 460 s each on 16 vCPUs (AMD EPYC, Intel Xeon).", "melt and quench of the insulator on the channel with PET-MAD, 10 runs (265 atoms): 949 to 1,619 s each on 16 vCPUs (AMD EPYC).", "r²SCAN relaxation of the stack in the DFT code, 10 runs (361 atoms): 207 to 441 s each on 16 vCPUs (AMD EPYC, Intel Xeon)."]}